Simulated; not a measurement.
{"formula": "YAg3Te3", "space_group": "R-3", "property": "Seebeck coefficient against doping and temperature", "of": {"carriers": "electrons"}, "method": {"name": "Boltzmann equation at a constant relaxation time, on HSE06's bands with spin–orbit coupling, as our own script fitted them to its levels and r²SCAN's", "program": "The DFT code and BoltzTraP2 26.3.1", "known_error": "In our only tests with gaps over 1 eV in r²SCAN, on three oxides and TiCoSb, whose gaps reach 2.2 eV, it fell short of all 14 measured coefficients, typically by a third."}, "notes": ["BoltzTraP2 interpolated the bands from 195 k-points that symmetry leaves distinct, and misses further points near the edges by about 2 meV.", "Each mass is that of one parabolic band with as many electrons and the same conductivity or Seebeck coefficient.", "The values without an axis are for grains of all orientations side by side.", "While one sign of carrier conducts, the coefficient depends on how the relaxation time changes with energy, and not on its length. The second set of values has scattering in proportion to the density of states, which in doped crystals missed measurements by more, nearly always falling short, and sometimes had the wrong sign.", "The highest power factor is sought among the dopings of 10¹⁷ to 10²¹ per cm³ that give the coefficient the carriers' own sign, and leave the Fermi level within 0.5 eV of the gap.", "Doping only moves the Fermi level in the static crystal's bands, which is crude at 10²¹ per cm³. Phonon drag and polarons are left out, and whether the crystal can be so doped or so heated isn't calculated.", "The remaining notes are on the crystal's structure and ground state.", "r²SCAN+rVV10 puts Cu's and Ag's filled d levels too high, so such a compound's gap is typically 0.6 to 1.1 eV too narrow, and can close.", "With spin–orbit coupling a gap in r²SCAN+rVV10 is usually too narrow, so it needn't be nearer the real one than the gap without."], "values": {"net_doping_per_cm3": [1e+18, 1e+19, 1e+20, 1e+21], "seebeck_coefficient_microvolt_per_K": {"300 K": [-431, -271, -179, -64], "600 K": [-651, -455, -274, -114], "900 K": [-721, -524, -329, -147]}, "seebeck_coefficient_with_scattering_by_density_of_states_microvolt_per_K": {"300 K": [-285, -110, 26, -5], "600 K": [-463, -267, -86, 7], "900 K": [-556, -359, -167, -20]}, "seebeck_coefficient_by_axis_microvolt_per_K": {"a": {"300 K": [-456, -301, -203, -66], "600 K": [-673, -476, -291, -122], "900 K": [-736, -539, -343, -158]}, "c": {"300 K": [-415, -251, -157, -61], "600 K": [-630, -434, -256, -104], "900 K": [-704, -506, -312, -132]}}, "conductivity_over_relaxation_time_1e18_per_ohm_m_s": {"300 K": [0.078, 0.68, 4.5, 27], "600 K": [0.035, 0.35, 3.2, 23], "900 K": [0.024, 0.24, 2.3, 18]}, "conductivity_over_relaxation_time_by_axis_1e18_per_ohm_m_s": {"a": {"300 K": [0.046, 0.41, 3.2, 23], "600 K": [0.026, 0.26, 2.4, 19], "900 K": [0.019, 0.19, 1.9, 16]}, "c": {"300 K": [0.14, 1.2, 7.1, 36], "600 K": [0.053, 0.52, 4.6, 30], "900 K": [0.033, 0.33, 3.2, 24]}}, "undoped_seebeck_coefficient_microvolt_per_K": {"900 K": 344}, "undoped_seebeck_coefficient_with_scattering_by_density_of_states_microvolt_per_K": {"900 K": 621}, "undoped_seebeck_coefficient_by_axis_microvolt_per_K": {"a": {"900 K": 425}, "c": {"900 K": 202}}, "undoped_conductivity_over_relaxation_time_1e18_per_ohm_m_s": {"900 K": 0.00055}, "undoped_conductivity_over_relaxation_time_by_axis_1e18_per_ohm_m_s": {"a": {"900 K": 0.00052}, "c": {"900 K": 0.00059}}, "undoped_carriers_of_each_sign_per_cm3": {"900 K": 6900000000000000.0}, "fermi_level_above_the_conduction_band_bottom_eV": {"300 K": [-0.04, 0.02, 0.09, 0.2], "600 K": [-0.22, -0.1, 0.03, 0.18], "900 K": [-0.42, -0.25, -0.06, 0.14]}, "conductivity_mass_in_electron_masses": {"300 K": [0.36, 0.42, 0.63, 1.0], "600 K": [0.8, 0.81, 0.89, 1.2], "900 K": [1.2, 1.2, 1.2, 1.5]}, "seebeck_mass_in_electron_masses": {"300 K": [0.62, 0.81, 1.7, 2.2], "600 K": [1.7, 1.7, 1.9, 2.1], "900 K": [1.9, 2.0, 2.0, 2.0]}, "highest_power_factor_over_relaxation_time_1e10_W_per_m_K2_s": {"300 K": 17, "600 K": 34, "900 K": 42}, "doping_at_that_power_factor_per_cm3": {"300 K": 3e+20, "600 K": 5e+20, "900 K": 7e+20}, "seebeck_coefficient_at_that_power_factor_microvolt_per_K": {"300 K": -131, "600 K": -165, "900 K": -179}, "gap_of_these_bands_eV": 1.48}, "structure": {"cell": {"a": 7.726, "c": 21.998}, "sites": [["Ag", "18f", 0.0058, 0.3626, 0.3693], ["Y", "6c", 0, 0, 0.1677], ["Te", "18f", 0.0007, 0.3187, 0.5734]], "relaxed_in": "r²SCAN+rVV10", "starting_structure": "a calculated one from the Open Quantum Materials Database"}, "ground_state": {"method": "r²SCAN+rVV10", "program": "dft", "energy_above_hull_meV_per_atom": 11, "magnetic_order": "none"}, "notes_on_the_results": {"notes": ["The bands are r²SCAN's, corrected by a fit to HSE06's own levels at 34 k-points. Near the edges the fit misses a point that is left out of it by about 4 meV, on average.", "The bands have a gap of 1.48 eV, against a gap of 1.16 eV in r²SCAN with spin–orbit coupling.", "Within 0.3 eV of their bottom, the conduction bands have minima at Γ (one valley), at the zone-boundary point k = (0.5, 0, 0.5) (3 valleys, 0.10 eV higher) and at a point near k = (0.37, 0.28, 0.13) (6 valleys, 0.23 eV higher). Here k is in the reciprocal axes of the conventional cell. Valleys with a barrier of under 15 meV between them count as one.", "The undoped values hang on the gap, and the coefficient above all on the assumption that electrons and holes have the same relaxation time. At 900 K they hold only for a perfect crystal, since a real one's defects can outnumber so few carriers. At 300 and 600 K the gap is too wide for the sums to give them."]}, "run_times": {"this_property": ["r²SCAN single point, 2 runs (14 atoms): 13 s (3×3×3 k-mesh) and 26 s (100 k-points) on 4 vCPUs (AMD EPYC).", "r²SCAN single point with band energies (14 atoms, 3×3×3 k-mesh, bands at 52 k-points): 16 s on 16 vCPUs (AMD EPYC).", "r²SCAN single point with band energies (14 atoms, 3×3×3 k-mesh, bands at 4 k-points): 15 s on 4 vCPUs (AMD EPYC).", "r²SCAN+SOC single point with band energies, 8 runs (14 atoms, 3×3×3 k-mesh): from 23 s (bands at 4 k-points) to 1.8 min (bands at 45 k-points) on 16 vCPUs (Intel Xeon), summing to 6.8 min.", "Gaussian-process model of a hybrid's correction to the bands, 3 runs: 2 s each on 4 vCPUs (AMD EPYC), summing to 6 s.", "HSE06+SOC single point with band energies, 5 runs (14 atoms, 16 k-points, bands at 6 k-points, light settings): 2.6 to 3.8 min each on 32 vCPUs (Intel Xeon), summing to 16 min.", "BoltzTraP2, band interpolation and Boltzmann transport (14 atoms, 10 bands, 195 irreducible k-points): 11 s on 4 vCPUs (AMD EPYC).", "BoltzTraP2, band interpolation and search for valleys (14 atoms, 10 bands, 195 irreducible k-points): 6 s on 4 vCPUs (AMD EPYC).", "Together these used 11 vCPU-hours."]}}